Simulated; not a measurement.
{"formula": "Sc2GaN", "space_group": "R-3m", "property": "phonon-limited electrical resistivity", "method": {"name": "Harmonic phonons and their coupling to the electrons by linear response in r²SCAN, without spin–orbit coupling, and then the Boltzmann equation, whose result our own script scales to the converged plasma energy", "program": "dft", "known_error": "In our tests it gave 0.35 to 1.6 times the measured resistivities of 37 compounds, and typically 0.85 times."}, "notes": ["The mesh of phonons stands for a supercell 12 Å wide. The electrons' smearing of 0.4 eV, with which the phonons were calculated, can hide a weak charge-density wave. For the sums over the Fermi surface, the phonons and their coupling were interpolated onto a much denser mesh.", "The resistivity that is given without an axis is the inverse of the conductivity's mean over directions, the mean free path is a mean too, and the plasma energy a root mean square.", "The wire is a square one along the best of three directions at right angles, whose walls scatter every electron diffusely. Wires in other directions may differ: in our two tests on cubic metals, they gave up to 7% more in NiAl, and about twice as much in ReO₃.", "In our tests on 20 superconductors, λ in r²SCAN was typically 1.5 times the value inferred from experiment."], "caution": "Some of these results are doubtful; see the notes after them.", "values": {"resistivity_300K_microohm_cm": 31, "resistivity_by_axis_300K_microohm_cm": {"a": 27, "c": 45}, "resistivity_rise_300K_percent_per_K": 0.38, "resistivity_77K_microohm_cm": 5.3, "resistivity_of_8nm_wire_along_best_of_three_axes_300K_microohm_cm": 39, "current_weighted_mean_free_path_300K_nm": 4.4, "drude_lifetime_300K_fs": 7.5, "electronic_thermal_conductivity_by_wiedemann_franz_300K_W_per_m_K": 23, "plasma_energy_eV": 4.6, "plasma_energy_by_axis_eV": {"a": 5.0, "c": 3.6}, "root_mean_square_fermi_speed_1e6_m_per_s": 0.5, "states_of_both_spins_at_fermi_level_per_eV_per_atom": 0.49, "electron_phonon_coupling_lambda": 0.51, "transport_electron_phonon_coupling": 0.66, "phonon_energy_below_which_half_of_the_transport_coupling_lies_meV": 9.9, "phonon_energy_below_which_half_of_the_resistivity_at_77K_lies_meV": 7.6}, "structure": {"cell": {"a": 3.225, "c": 20.847}, "sites": [["Sc", "6c", 0, 0, 0.2258], ["Ga", "3a", 0, 0, 0], ["N", "3b", 0, 0, 0.5]], "relaxed_in": "r²SCAN", "starting_structure": "a guess, made by putting other elements into a known structure and scaling its cell"}, "ground_state": {"method": "r²SCAN", "program": "dft", "energy_above_hull_meV_per_atom": 86, "magnetic_order": "none"}, "notes_on_the_results": {"notes": ["The density of states is averaged over much less than 0.1 eV, and a mean over that range differs from it.", "In μΩ cm, the resistivity is 1207 times the transport coupling, λ_tr, over the square of the plasma energy in eV, times 0.93 for how fully 300 K excites the phonons, and times 0.88 for the rest: the current favours the states that scatter least, and the bands change within kT of the Fermi level. The rise with temperature and the value at 77 K are by Ziman's formula, which at 77 K lay 10 to 80% above the full Boltzmann equation in our tests.", "The mean free path isn't scaled to the converged plasma energy, and its convergence with the mesh for the Fermi surface wasn't checked. With an eighth of the points on the mesh for the Fermi surface, the resistivity comes out within 1%, and the wire's differs by under 1%. The full mesh's density of states is within 3% of the converged one. The phonons' own mesh wasn't refined. The phonons were calculated directly at none of the wavevectors that would double the primitive cell, so an instability there could be missed."]}, "run_times": {"this_property": ["r²SCAN single point (4 atoms, 196 k-points): 5 s on 4 vCPUs (AMD EPYC).", "r²SCAN relaxation (4 atoms, 722 k-points, 4 steps): 10 s on 4 vCPUs (AMD EPYC).", "r²SCAN relaxation (4 atoms, 4,096 k-points, 4 steps): 13 s on 16 vCPUs (AMD EPYC).", "r²SCAN DFPT electron–phonon coupling with its ground state, Boltzmann resistivity and Eliashberg equations (4 atoms, 675 k-points, 25-point q-mesh, 12,800-point fine k- and q-mesh): 23 min on 16 vCPUs (AMD EPYC).", "Together these used 6.3 vCPU-hours."]}}